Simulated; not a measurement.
{"material": "amorphous SiO₂/largely crystalline HfO₂ with an oxide layer of 50% In and 50% Li, at 3.6×10¹⁴ cations/cm²", "family": "thinner and thicker dipole layers between amorphous silica and largely crystalline hafnia", "design": {"dopant": "Li", "codopant": "In", "share": 50, "cations": 4}, "added_cations_1e14_per_cm2": {"In": 1.81, "Li": 1.81}, "method": "Learned potentials made this structure. NEP89 quenched the two films, and PET-MAD relaxed them, and then, with every mass set to 25 u, melted the middle of the stack at 5000 K, held it at 3200 K for 4.5 ps, cooled it to 1400 K in 9 ps and then to 100 K, and relaxed it. r²SCAN at 500 eV (PAW, Γ point, dipole correction) then relaxed it for up to 12 steps, towards 0.12 eV/Å. Atoms tagged 0 stayed where the potentials put them, and those tagged 2 moved as one body. The undoped stacks' and crystalline oxides' values were calculated beforehand in the DFT code, with the same PAW files. A threshold shift is the vacuum step of a blank, which is the same stack with a layer of HfO₂, less this stack's. The blank's layer has as many cations as this one. What HSE06 adds to the blank is taken from a blank with eight. No cell was tested for whether bonds still join the silica to the hafnia.", "check_against_measurements": "At this dose the method failed its check. With La, Al and Y, mean shifts from the blank were 0.165 V off, where predicting no shift gives 0.166, though the three came out in the measured order. From the stack with no layer, which wasn't the check's zero, they were 0.05 V off. The measured values were interpolated or scaled from other doses, and the other elements and quantities are unchecked at this one. No measured shift was compared for In. No measured shift was compared for Li.", "limits": "There is no silicon channel, gate metal or fixed charge, and the layer was put at the interface by hand. The potentials have no explicit long-range electrostatics. PET-MAD's energies favour large dipoles more than r²SCAN's do, so it probably exaggerates differences between layers. The slab's free faces can set its gap. The melt's height is fixed by an assumed volume for each oxide, which the added thickness mostly repeats.", "note": "This is one small glass. Its step scatters from glass to glass by 0.6 to 1.2 V, depending on the layer, so only the mean of many is a prediction. A state's shares are as the DFT code divides it among the atoms, and another division would give other shares.", "zero_of_the_shifts": "The blank only adds HfO₂ to HfO₂, which should shift nothing, yet its vacuum step lies 0.21 ± 0.05 V from that of the stack with no layer, for an unknown cause. So the zero of these shifts is unsure by about that much, and those from the blank were mostly more negative than the measured ones.", "threshold_shift_of_all_cells_V": {"mean": -0.477, "standard_error": 0.083, "cells": 128, "mean_from_the_stack_with_no_layer": -0.264}, "r2SCAN": {"vacuum_step_hafnia_less_silica_eV": -1.388, "slab_gap_eV": 4.218, "highest_filled_state_shares": {"O": 0.95, "Si": 0.0, "Hf": 0.05, "Li": 0.0, "In": 0.0}, "lowest_empty_state_shares": {"O": 0.53, "Si": 0.05, "Hf": 0.29, "Li": 0.01, "In": 0.12}, "threshold_shift_V": -0.041, "largest_force_left_eV_per_angstrom": 0.096, "dopants": {"In": {"effective_coordination_number": 4.96, "oxygen_bond_angstrom": 2.136, "share_of_its_oxygens_on_Si": 0.6, "share_of_its_oxygens_on_Hf": 0.7}, "Li": {"effective_coordination_number": 3.18, "oxygen_bond_angstrom": 2.017, "share_of_its_oxygens_on_Si": 0.5, "share_of_its_oxygens_on_Hf": 0.5}}, "Si_O_Si_bridges": 42, "oxygens_on_one_Si": 14, "O_O_bonds": 0}, "structure_from_the_learned_potentials": {"cell_angstrom": [10.5, 10.5, 27.0], "elements": "O O O O O Si Si O O O O O O O Si O O Si O O O Si Si Si Si O O Si O O O Si O Si O O O O O O O Si O O O Si O Si O O Si Si O O Si O Si O O Si Si O O O Si O Si O O Si O Si O O O O Hf Hf O Hf Hf O O O O O O O O Hf O O Hf Hf O Hf O Hf Hf O O O Hf O Hf Hf O Hf O Hf O O O O Hf O Hf Hf O Hf O Hf O Hf O O O O O O O O O O O O O O O Hf Hf Hf O O Li O O In O In O Li", "tags": "00010000110000011110000101110100111110010010011010111110110100111001111021121221221111122221212221111121122211212212122211121112221211222121211211111111", "positions_angstrom": [[8.595, 2.858, 5.025], [7.49, 2.323, 7.335], [4.572, 2.184, 7.62], [4.717, 4.496, 12.084], [8.938, 7.068, 8.277], [7.246, 3.088, 5.926], [4.482, 1.883, 6.03], [7.182, 4.684, 6.209], [7.759, 2.889, 11.407], [4.376, 0.293, 9.702], [0.291, 10.341, 7.69], [3.583, 8.041, 5.573], [9.866, 8.601, 5.984], [5.073, 6.066, 6.137], [10.054, 2.414, 5.627], [9.98, 4.7, 11.516], [2.072, 4.663, 11.643], [3.836, 1.782, 9.05], [3.784, 2.763, 10.329], [5.875, 2.416, 5.346], [7.478, 7.368, 6.175], [3.532, 6.531, 6.177], [8.811, 2.454, 8.257], [5.059, 8.413, 13.894], [6.568, 6.095, 6.712], [8.899, 3.699, 9.26], [2.354, 1.099, 8.805], [8.626, 0.743, 15.02], [2.935, 6.519, 7.698], [3.569, 5.144, 9.647], [10.207, 0.818, 5.289], [3.209, 9.513, 6.161], [10.038, 0.09, 14.166], [0.824, 8.761, 10.914], [2.209, 9.028, 10.074], [4.174, 9.809, 13.666], [8.936, 1.116, 9.163], [2.65, 5.409, 5.364], [6.499, 6.269, 8.333], [8.125, 1.704, 13.721], [4.184, 0.282, 5.785], [2.167, 3.931, 5.905], [0.958, 5.503, 9.414], [8.343, 9.506, 7.802], [10.048, 2.59, 7.237], [7.664, 6.802, 9.368], [8.818, 8.38, 12.431], [9.527, 10.202, 8.699], [7.808, 5.619, 10.477], [0.786, 3.398, 5.201], [3.581, 4.279, 11.023], [4.123, 0.845, 14.254], [10.092, 9.323, 9.971], [4.243, 7.03, 14.007], [0.818, 5.547, 11.038], [2.064, 4.099, 7.539], [2.941, 10.083, 9.132], [5.664, 8.464, 15.416], [1.741, 9.798, 5.565], [8.574, 4.22, 10.763], [8.673, 8.107, 7.008], [3.147, 9.31, 7.763], [0.753, 7.166, 11.336], [6.131, 8.524, 12.645], [7.467, 8.872, 11.756], [3.262, 2.797, 5.5], [2.335, 5.307, 8.61], [7.319, 8.15, 10.266], [7.439, 0.102, 11.637], [8.31, 1.469, 12.079], [1.089, 9.709, 12.194], [0.245, 10.005, 6.1], [3.926, 2.749, 21.908], [2.94, 4.418, 15.193], [7.789, 4.648, 13.3], [1.484, 2.748, 21.969], [0.977, 10.284, 16.828], [2.634, 4.498, 21.543], [9.134, 7.997, 19.954], [0.62, 6.683, 16.293], [0.045, 6.247, 20.444], [9.174, 9.753, 21.904], [5.032, 2.714, 18.151], [2.093, 1.675, 16.855], [5.015, 5.774, 17.548], [7.742, 9.543, 17.832], [4.606, 0.753, 15.834], [9.174, 2.752, 21.907], [6.732, 2.75, 21.961], [2.633, 0.998, 21.542], [6.414, 1.0, 20.143], [5.216, 10.059, 18.18], [7.88, 4.499, 21.536], [6.256, 4.221, 17.298], [1.484, 9.746, 21.967], [0.047, 2.749, 20.438], [9.136, 1.006, 19.951], [0.769, 0.968, 13.011], [8.705, 1.224, 17.956], [0.775, 8.678, 15.661], [5.575, 4.384, 15.415], [7.927, 9.747, 14.985], [2.633, 7.996, 21.544], [0.392, 4.524, 16.349], [1.624, 3.103, 15.538], [5.295, 6.25, 20.434], [6.409, 4.5, 20.145], [7.88, 7.999, 21.536], [9.092, 7.483, 16.249], [9.367, 4.498, 14.367], [3.886, 1.0, 19.957], [2.596, 9.848, 17.801], [6.733, 6.25, 21.96], [3.926, 9.752, 21.914], [8.419, 7.614, 18.041], [3.885, 8.004, 19.957], [6.344, 10.004, 16.456], [7.883, 1.0, 21.534], [1.162, 0.999, 20.153], [0.049, 9.747, 20.438], [8.312, 4.245, 16.037], [9.303, 4.38, 17.823], [2.542, 6.812, 16.703], [5.296, 2.749, 20.435], [0.273, 2.931, 14.046], [10.247, 2.649, 18.346], [7.61, 5.8, 18.049], [1.16, 4.5, 20.157], [1.486, 6.247, 21.975], [3.929, 6.25, 21.911], [10.262, 6.335, 18.225], [6.734, 9.75, 21.962], [9.806, 1.136, 16.226], [7.419, 1.246, 16.199], [9.131, 4.506, 19.952], [3.882, 4.504, 19.954], [9.174, 6.249, 21.916], [5.121, 1.729, 13.332], [1.162, 7.994, 20.155], [3.842, 1.012, 17.832], [5.295, 9.751, 20.439], [4.091, 5.936, 15.729], [10.344, 6.266, 14.394], [6.411, 8.001, 20.145], [3.127, 8.06, 18.174], [2.552, 1.406, 14.142], [7.746, 2.987, 18.199], [9.476, 8.376, 14.343], [10.284, 9.935, 18.311], [5.979, 3.689, 13.472], [9.876, 1.442, 11.716], [5.324, 0.574, 11.626]]}, "structure_after_r2SCAN": {"cell_angstrom": [10.5, 10.5, 27.0], "elements": "O O O O O Si Si O O O O O O O Si O O Si O O O Si Si Si Si O O Si O O O Si O Si O O O O O O O Si O O O Si O Si O O Si Si O O Si O Si O O Si Si O O O Si O Si O O Si O Si O O O O Hf Hf O Hf Hf O O O O O O O O Hf O O Hf Hf O Hf O Hf Hf O O O Hf O Hf Hf O Hf O Hf O O O O Hf O Hf Hf O Hf O Hf O Hf O O O O O O O O O O O O O O O Hf Hf Hf O O Li O O In O In O Li", "tags": "00010000110000011110000101110100111110010010011010111110110100111001111021121221221111122221212221111121122211212212122211121112221211222121211211111111", "positions_angstrom": [[8.595, 2.858, 5.025], [7.49, 2.323, 7.335], [4.572, 2.184, 7.62], [4.758, 4.494, 12.009], [8.938, 7.068, 8.277], [7.246, 3.088, 5.926], [4.482, 1.883, 6.03], [7.182, 4.684, 6.209], [7.463, 2.733, 11.142], [4.386, 0.293, 9.678], [0.291, 10.341, 7.69], [3.583, 8.041, 5.573], [9.866, 8.601, 5.984], [5.073, 6.066, 6.137], [10.054, 2.414, 5.627], [10.008, 4.673, 11.504], [2.089, 4.667, 11.619], [3.831, 1.784, 9.041], [3.733, 2.772, 10.299], [5.875, 2.416, 5.346], [7.478, 7.368, 6.175], [3.532, 6.531, 6.177], [8.811, 2.454, 8.257], [4.891, 8.398, 13.574], [6.568, 6.095, 6.712], [8.864, 3.658, 9.345], [2.347, 1.09, 8.818], [8.505, 0.75, 14.723], [2.935, 6.519, 7.698], [3.578, 5.159, 9.626], [10.207, 0.818, 5.289], [3.209, 9.513, 6.161], [9.907, 0.151, 13.847], [0.83, 8.719, 10.852], [2.232, 9.015, 10.064], [3.987, 9.77, 13.366], [8.918, 1.099, 9.138], [2.65, 5.409, 5.364], [6.499, 6.269, 8.333], [7.977, 1.726, 13.454], [4.184, 0.282, 5.785], [2.167, 3.931, 5.905], [0.951, 5.495, 9.388], [8.343, 9.506, 7.802], [10.048, 2.59, 7.237], [7.669, 6.793, 9.325], [8.69, 8.222, 12.253], [9.527, 10.202, 8.699], [7.836, 5.667, 10.444], [0.786, 3.398, 5.201], [3.589, 4.287, 10.988], [4.024, 0.805, 13.941], [10.09, 9.292, 9.937], [4.099, 7.011, 13.591], [0.821, 5.527, 11.005], [2.064, 4.099, 7.539], [2.952, 10.078, 9.127], [5.506, 8.401, 15.097], [1.741, 9.798, 5.565], [8.436, 4.22, 10.891], [8.673, 8.107, 7.008], [3.147, 9.31, 7.763], [0.756, 7.146, 11.29], [5.989, 8.58, 12.376], [7.392, 8.826, 11.576], [3.262, 2.797, 5.5], [2.335, 5.307, 8.61], [7.236, 8.169, 10.095], [7.419, 0.016, 11.443], [8.187, 1.427, 11.811], [1.014, 9.675, 12.133], [0.245, 10.005, 6.1], [3.89, 2.758, 21.522], [3.007, 4.359, 14.874], [7.925, 4.483, 12.675], [1.448, 2.757, 21.582], [0.941, 10.328, 16.498], [2.598, 4.507, 21.156], [9.098, 8.006, 19.568], [0.651, 6.703, 15.935], [0.009, 6.256, 20.058], [9.138, 9.762, 21.518], [5.002, 2.718, 17.78], [2.054, 1.706, 16.571], [4.993, 5.789, 17.158], [7.665, 9.5, 17.461], [4.537, 0.712, 15.501], [9.138, 2.761, 21.52], [6.696, 2.759, 21.575], [2.597, 1.006, 21.156], [6.378, 1.009, 19.757], [5.154, 10.038, 17.828], [7.844, 4.508, 21.149], [6.216, 4.237, 16.934], [1.448, 9.755, 21.581], [0.011, 2.758, 20.052], [9.1, 1.015, 19.564], [0.688, 1.02, 12.736], [8.61, 1.249, 17.607], [0.795, 8.734, 15.32], [5.659, 4.393, 15.02], [7.828, 9.742, 14.65], [2.597, 8.005, 21.158], [0.443, 4.562, 16.005], [1.644, 3.118, 15.239], [5.259, 6.259, 20.048], [6.373, 4.509, 19.758], [7.844, 8.008, 21.15], [9.118, 7.497, 15.871], [9.489, 4.536, 13.918], [3.85, 1.009, 19.57], [2.546, 9.86, 17.455], [6.697, 6.259, 21.573], [3.89, 9.761, 21.527], [8.412, 7.615, 17.653], [3.849, 8.013, 19.571], [6.259, 9.954, 16.104], [7.847, 1.009, 21.147], [1.126, 1.008, 19.766], [0.013, 9.756, 20.051], [8.398, 4.276, 15.547], [9.295, 4.397, 17.401], [2.578, 6.831, 16.276], [5.26, 2.758, 20.049], [0.281, 2.934, 13.757], [10.199, 2.657, 17.953], [7.605, 5.8, 17.616], [1.124, 4.509, 19.77], [1.45, 6.256, 21.588], [3.893, 6.259, 21.524], [10.254, 6.347, 17.846], [6.698, 9.759, 21.576], [9.697, 1.14, 15.903], [7.294, 1.232, 15.891], [9.095, 4.514, 19.565], [3.846, 4.512, 19.568], [9.138, 6.258, 21.529], [5.067, 1.617, 13.021], [1.126, 8.003, 19.769], [3.8, 1.021, 17.483], [5.259, 9.759, 20.052], [4.112, 5.929, 15.314], [10.447, 6.282, 14.036], [6.375, 8.01, 19.759], [3.218, 8.103, 17.732], [2.483, 1.417, 13.865], [7.721, 3.038, 17.781], [9.532, 8.466, 14.047], [10.224, 9.911, 17.934], [6.096, 3.487, 13.162], [9.767, 1.53, 11.509], [5.316, 0.334, 11.476]]}, "run_times": ["melt and quench of 2 cells with the learned potential PET-MAD, 64 runs (152 atoms): 3,425 to 6,943 s each on 4 vCPUs (AMD EPYC, Intel Xeon).", "r²SCAN relaxation, 128 runs (152 atoms): 103 to 882 s each on 16 vCPUs (AMD EPYC, Intel Xeon).", "HSE06 single point, 4 runs (152 atoms): 341 to 690 s each on 16 vCPUs (AMD EPYC, Intel Xeon)."]}